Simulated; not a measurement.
{"formula": "BaSc2As2O", "space_group": "P4/mmm", "property": "Bader charges", "method": {"name": "r²SCAN, with Bader's analysis of the density", "program": "our DFT code", "known_error": "In our tests on over 100 crystals, our DFT code's and VASP's mean charges of an element differed by 0.01 e in the median, and by about 0.3 e at most, in perchlorates, where our DFT code's match a calculation with all the electrons."}, "notes": ["A Bader charge is not an oxidation state: in a salt it's usually smaller, and in an alloy it also counts how the atoms share the space.", "Our own script averages the atoms' charges, and gives any maximum of the density on a bond between two like atoms of a non-metal or metalloid to those atoms.", "Electrons between the atoms, as in an electride, count as an atom's unless the density has a maximum there."], "structure": {"cell": {"a": 4.264, "c": 7.277}, "sites": [["Ba", "1a", 0, 0, 0], ["Sc", "2e", 0, 0.5, 0.5], ["As", "2h", 0.5, 0.5, 0.2495], ["O", "1b", 0, 0, 0.5]], "relaxed_in": "r²SCAN", "starting_structure": "a calculated one, made by putting other elements into a structure from the Materials Project or the Crystallography Open Database and relaxing it with the learned potential PET-OMat"}, "values": {"mean_charges_e": {"Ba": 1.41, "Sc": 1.72, "As": -1.71, "O": -1.44}, "mean_basin_volumes_Å3": {"Ba": 28.0, "Sc": 10.3, "As": 34.6, "O": 14.4}}, "ground_state": {"method": "r²SCAN", "program": "our DFT code", "energy_above_hull_meV_per_atom": 38, "magnetic_order": "none"}, "run_times": {"this_property": ["Our DFT code, r²SCAN single point with Bader charges (6 atoms, 640 k-points): 12 s on 4 vCPUs (AMD EPYC)."]}}